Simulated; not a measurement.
{"formula": "CsLaTe2", "space_group": "R-3m", "property": "spin–orbit splittings at the band edges", "method": {"name": "r²SCAN with spin–orbit coupling", "program": "dft", "known_error": "In our tests on 11 semiconductors with no atom heavier than tellurium, r²SCAN's split-off energies were typically 5% under the measured ones (in Carrier and Wei, arXiv:cond-mat/0403409), while its gaps are usually too narrow, and its spin splittings have had only one test against measurement (Sakano et al., arXiv:1205.3005)."}, "notes": ["The bands, and so the gap, were made self-consistent with spin–orbit coupling, with no atom moved.", "The crystal has an inversion, which with time reversal keeps every level twofold, so no band's spins are split.", "Coordinates of k are in the reciprocal axes of the conventional cell.", "The remaining notes are on the crystal's structure and ground state.", "The gap in r²SCAN+rVV10 is typically 20 to 30% too narrow, by our tests.", "With spin–orbit coupling a gap in r²SCAN+rVV10 is usually too narrow, so it needn't be nearer the real one than the gap without."], "structure": {"cell": {"a": 4.729, "c": 26.561}, "sites": [["Cs", "3a", 0, 0, 0], ["La", "3b", 0, 0, 0.5], ["Te", "6c", 0, 0, 0.2329]], "relaxed_in": "r²SCAN+rVV10", "starting_structure": "a calculated one, made by putting other elements into a structure from the Materials Project or the Crystallography Open Database and relaxing it with the learned potential PET-OMat"}, "values": {"r²SCAN_gap_without_the_coupling_eV": 1.94, "r²SCAN_gap_with_the_coupling_eV": 1.69, "valence_top_at": "Γ", "conduction_bottom_at": "zone-boundary point k = (0, 0.5, 1)", "valence_split_off_energy_eV": 0.79, "valence_spin_splitting_meV": 0, "valence_spin_splitting_coefficient_α_eV_Å": 0, "conduction_spin_splitting_meV": 0, "conduction_spin_splitting_coefficient_α_eV_Å": 0}, "ground_state": {"method": "r²SCAN+rVV10", "program": "dft", "energy_above_hull_meV_per_atom": 0, "magnetic_order": "none"}, "notes_on_the_results": {"notes": ["Without the coupling, the valence edge at Γ has three levels within 230 meV. With it, the second pair of levels there lies 153 meV lower than the first, and the third 893 meV lower. That fits one threefold level which the crystal field has split, with a split-off energy of 793 meV, though the levels' orbitals weren't examined.", "Without the coupling, the conduction edge isn't a threefold level that lies clear of the other bands, so it gets no split-off energy."]}, "run_times": {"this_property": ["r²SCAN single point, 2 runs (4 atoms): 7 s (50 k-points) and 7 s (256 k-points) on 4 vCPUs.", "r²SCAN single point with band energies, 2 runs (4 atoms, 50 k-points): 5 s (bands at 48 k-points) and 10 s (bands at 13 k-points) on 4 vCPUs (Intel Xeon).", "r²SCAN+SOC single point with band energies (4 atoms, 50 k-points, with a search for the band edges over many further k-points): 7 s on 16 vCPUs (AMD EPYC).", "Together these used 3.8 vCPU-minutes."]}}